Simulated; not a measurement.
{"formula": "SrPd3In3", "space_group": "P6_3/m", "property": "electric field gradients and quadrupole couplings", "method": {"name": "r²SCAN", "program": "our DFT code", "known_error": "In our tests on 74 crystals, 83 quadrupole couplings of various elements lay typically 10% from the measured ones, and within 25% four times in five, though small ones can be far off."}, "notes": ["The gradients are for atoms at rest. Vzz is the tensor's principal value of largest size. A coupling is the size of eQVzz/h, for the isotope's tabulated quadrupole moment Q (Stone, IAEA, INDC(NDS)-0833, 2021).", "Spin–orbit coupling is left out, which can move the gradients at and beside In. In our tests it moved some heavy elements' by next to nothing, and Bi's in Bi₂Se₃ by over half.", "The gradient at Pd is what is left of large parts that cancel. In our repeats of gradients over 0.3 × 10²¹ V/m² that passed our other checks, our DFT code's and VASP's sizes differed by over a quarter at 3 of 36 sites of Pd and 12 of 55 of Pt."], "caution": "Some of these results are doubtful; see the notes after them.", "structure": {"cell": {"a": 9.074, "c": 4.524}, "sites": [["Sr", "2c", "1/3", "2/3", 0.25], ["Pd", "6h", 0.433, 0.0439, 0.25], ["In", "6h", 0.2992, 0.2498, 0.25]], "relaxed_in": "r²SCAN", "starting_structure": "a calculated one from the Alexandria database"}, "values": {"sites": {"Sr": {"Vzz_1e21_V_per_m2": 2.78, "asymmetry": 0.0, "isotope": "87Sr", "quadrupole_coupling_size_MHz": 20.5, "highest_NQR_line_MHz": 3.42}, "Pd": {"Vzz_1e21_V_per_m2": 9.91, "asymmetry": 0.11, "isotope": "105Pd", "quadrupole_coupling_size_MHz": 158, "highest_NQR_line_MHz": 47.3}, "In": {"Vzz_1e21_V_per_m2": 14.8, "asymmetry": 0.34, "Vzz_axis": "at right angles to c", "isotope": "115In", "quadrupole_coupling_size_MHz": 276, "highest_NQR_line_MHz": 45.5}}}, "ground_state": {"method": "r²SCAN", "program": "our DFT code", "energy_above_hull_meV_per_atom": 115, "magnetic_order": "none"}, "notes_on_the_results": {"notes": ["By Löwdin's projections, In's p orbital along the axis of Vzz holds 0.54 electrons, and the two across it 0.70 each on average. These counts move charge from anions to cations, so they compare only between sites with like neighbours, and to about 0.03 electron. In our tests an imbalance of under 0.2 electron followed the gradient poorly.", "At Sr and Pd, a coarser mesh of k-points may change the gradient by up to a quarter, or by 0.04 × 10²¹ V/m² where it is small."]}, "run_times": {"this_property": ["Our DFT code, r²SCAN single point with electric field gradients, 2 runs (14 atoms): 8 s (686 k-points) and 10 s (396 k-points) on 16 vCPUs (AMD EPYC).", "Our DFT code, r²SCAN single point (14 atoms, 396 k-points): 28 s on 16 vCPUs (Intel Xeon).", "Together these used 12 vCPU-minutes."]}}